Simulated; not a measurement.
{"formula": "V3W2Mo", "space_group": "Cmmm", "property": "orbital make-up of the electronic states", "method": {"name": "r²SCAN, with Löwdin's projections of the states", "program": "our DFT code", "known_error": "In our tests on 61 crystals, our DFT code and VASP agreed within 0.05 eV on a centre and 1 point on a share nine times in ten, but another choice of orbitals often changes a share by 10 to 60% of itself, and typically moves a centre by 0.1 eV, or by 0.3 for an early metal's d and 0.7 for a metal's p."}, "notes": ["Our DFT code projects the states on free atoms' orbitals, made orthogonal by Löwdin's method, and our own script averages over energy, so counts and shares are approximate.", "A shell's centre is the mean energy of the middle 80% of its filled states, over all its element's atoms, and its marks are the means around their 10% and 90% points. Its count includes its share of the bonds, so a formally empty shell has one too.", "Energies are from the Fermi level, and states are counted down to −17 eV. A shell may have gaps between its marks, so its centre is a mean and needn't be a level. Weight in a distant band can pull a mark far out, and the centre too.", "Densities of states are of both spins, and are converged to about 5%, except beside narrow peaks and in dips. Those at the Fermi level are averaged over about 0.1 eV, so beside a steep edge they take in its tail.", "The rest of the states lies in shells that aren't named, such as most elements' outer s, or in no orbital, as between the atoms. Most metals' empty p shells aren't projected on, so their neighbours' counts and shares take in part of that weight.", "These states are calculated without spin–orbit coupling, which would split W 5d."], "values": {"filled_shells": {"V 3d": {"electrons_per_atom": 3.9, "centre_eV": -1.48, "lower_mark_eV": -3.5, "upper_mark_eV": -0.3}, "W 5d": {"electrons_per_atom": 5.0, "centre_eV": -2.44, "lower_mark_eV": -4.3, "upper_mark_eV": -0.8}, "Mo 4d": {"electrons_per_atom": 5.3, "centre_eV": -2.38, "lower_mark_eV": -4.1, "upper_mark_eV": -0.8}}, "states_at_the_fermi_level_per_eV_per_atom": 0.89, "mean_states_per_eV_per_atom_in_ranges_from_the_fermi_level": {"−1.5 to 0 eV": 1.35, "−0.3 to 0 eV": 1.19, "0 to 0.3 eV": 0.63, "0 to 1.5 eV": 0.58}, "shares_at_the_fermi_level_percent": {"V 3d": 62, "W 5d": 15, "Mo 4d": 8, "the rest": 15}, "states_at_the_fermi_level_per_eV_per_atom_of_its_element": {"V 3d": 1.1, "W 5d": 0.41, "Mo 4d": 0.4}}, "structure": {"cell": {"a": 4.441, "b": 9.246, "c": 8.495}, "sites": [["V", "4k", 0, 0, 0.253], ["V", "8n", 0, 0.3332, 0.2503], ["W", "2b", 0.5, 0, 0], ["W", "2c", 0.5, 0, 0.5], ["W", "4i", 0, 0.1665, 0], ["Mo", "4j", 0, 0.1674, 0.5]], "relaxed_in": "r²SCAN", "starting_structure": "a calculated one from the Alexandria database"}, "ground_state": {"method": "r²SCAN", "program": "our DFT code", "energy_above_hull_meV_per_atom": 22, "magnetic_order": "none"}, "notes_on_the_results": {"notes": ["Within 1.5 eV of the Fermi level the density of states, per eV and atom and averaged over about 0.1 eV, is highest (1.59) at −1.40 eV. It stays above half of that from −2.43 to +0.03 eV, which reaches beyond those 1.5 eV. Within 1.5 eV of the Fermi level it is lowest (0.39) at +0.55 eV."]}, "run_times": {"this_property": ["Our DFT code, r²SCAN single point with density of states (12 atoms, 405 k-points, 2,048-point k-mesh for the density of states): 44 s on 16 vCPUs (AMD EPYC)."]}}